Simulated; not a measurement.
{"formula": "La4Zr3O12", "space_group": "P1", "property": "point defect", "of": {"defect": "La vacancy", "site": ["La", "1a", 0.0981, 0.2662, 0.5671]}, "method": {"name": "HSE06 supercell at one k-point, with the atoms held where r²SCAN left them after a search in PBEsol, and corrected for its size", "program": "VASP 6.6.1, with our DFT code for the band gap and the permittivities, and pydefect 0.10.1 for the correction"}, "notes": ["Only the nearest neighbours are listed, so longer bonds may be left out.", "The remaining notes are on the crystal's structure and ground state.", "The gap in r²SCAN is typically 20 to 30% too narrow, by our tests."], "caution": "Some of these results are doubtful; see the notes after them.", "structure": {"cell": {"a": 6.622, "b": 6.635, "c": 6.638, "alpha": 98.03, "beta": 98.81, "gamma": 100.44}, "sites": [["La", "1a", 0, 0, 0], ["La", "1a", 0.0981, 0.2662, 0.5671], ["La", "1a", 0.4024, 0.788, 0.7201], ["La", "1a", 0.5629, 0.0938, 0.2636], ["Zr", "1a", 0.3245, 0.5352, 0.1561], ["Zr", "1a", 0.7177, 0.4068, 0.8758], ["Zr", "1a", 0.8445, 0.7008, 0.4631], ["O", "1a", 0.023, 0.3791, 0.9584], ["O", "1a", 0.1016, 0.9446, 0.6737], ["O", "1a", 0.1052, 0.5824, 0.4159], ["O", "1a", 0.275, 0.2513, 0.2676], ["O", "1a", 0.2855, 0.81, 0.0546], ["O", "1a", 0.3974, 0.4544, 0.8392], ["O", "1a", 0.5244, 0.7588, 0.4076], ["O", "1a", 0.6384, 0.0971, 0.9184], ["O", "1a", 0.663, 0.4872, 0.1846], ["O", "1a", 0.7522, 0.3183, 0.5696], ["O", "1a", 0.7701, 0.6994, 0.7692], ["O", "1a", 0.8801, 0.9529, 0.3097]], "relaxed_in": "r²SCAN", "starting_structure": "a guess, made by putting other elements into another crystal's structure, and relaxing or resizing it with learned potentials"}, "values": {"host_band_gap_eV": 5.47, "stable_charges": [3, 2, 1, 0, -1, -3], "further_charges_may_be_stable": true, "transition_levels": [{"charges": "+3/+2", "above_valence_band_eV": 0.98, "below_conduction_band_eV": 4.49}, {"charges": "+2/+1", "above_valence_band_eV": 1.21, "below_conduction_band_eV": 4.26}, {"charges": "+1/0", "above_valence_band_eV": 1.26, "below_conduction_band_eV": 4.21}, {"charges": "0/-1", "above_valence_band_eV": 1.72, "below_conduction_band_eV": 3.76}, {"charges": "-1/-3", "above_valence_band_eV": 2.04, "below_conduction_band_eV": 3.43}]}, "ground_state": {"method": "r²SCAN", "program": "our DFT code", "energy_above_hull_meV_per_atom": 65, "magnetic_order": "none"}, "notes_on_the_results": {"notes": ["Charges from +3 to −3 were calculated, in a supercell of 57 atoms whose images lie 9.5 Å apart. There, at one mean-value k-point, away from Γ, VASP relaxed 73 defect structures with PBEsol, and then, with r²SCAN, the best at each charge that the defect held. A relaxation stops, often at its first step in the second functional, once it is predicted to gain under 4 meV more in the first or 8 meV in the second, and that gain is counted. One that runs out of steps may have up to 50 meV left. The size correction (after Kumagai and Oba) uses a static permittivity of 22 to 30 by axis. Of three sites it is on the one that is lowest at a charge of −3, by 0.13 and 0.40 eV in PBEsol. Its other charges were started only there, and on another site its levels may differ. Of the four sites that La has, only three were calculated.", "VASP then ran HSE06 on seven of the defect's structures and on the perfect cell, with the atoms held. Those are the states that were stable in r²SCAN or might become so, and the hybrid hasn't tested any other charge. The valence-band top is the perfect cell's highest level, moved by r²SCAN's step from its k-point to the true top, and the gap of 5.5 eV is HSE06's by our DFT code.", "A hybrid can put a charge's structures and spins in another order than r²SCAN does, and tends to favour bonds between anions. So any other one that r²SCAN had relaxed was to be repeated too, if by r²SCAN's differences of energy it would come within 0.2 eV of being stable in HSE06, or within 0.8 eV where it has more such bonds than r²SCAN's choice. That added two runs, at a charge of +3. For the charge of +3, another structure lies 0.11 eV below the first one that HSE06 ran, and takes its place. r²SCAN had put it about as low as its own choice.", "As the Fermi level rises through the gap, the defect's charge goes from +3 to +2, then +1, then 0, then −1, then −3. (+3/+2) lies 0.98 eV above the valence-band top and 4.49 eV below the conduction-band bottom. (+2/+1) lies 1.21 eV above the valence-band top and 4.26 eV below the conduction-band bottom. (+1/0) lies 1.26 eV above the valence-band top and 4.21 eV below the conduction-band bottom. (0/−1) lies 1.72 eV above the valence-band top and 3.76 eV below the conduction-band bottom. (−1/−3) lies 2.04 eV above the valence-band top and 3.43 eV below the conduction-band bottom. It takes more than one electron at once (negative U), and there the charge −2 lies 0.72 eV higher.", "Counting from the valence-band top, the study from r²SCAN's energies, in the same gap, has (+3/+2) at 0.67 eV; (+2/0) at 1.24 eV; (0/−1) at 1.73 eV; (−1/−3) at 1.86 eV.", "At a charge of −3, its 7 nearest O (at first 2.34 to 2.75 Å away) move by 0.1 to 0.4 Å outwards. At a charge of −1, one O atom nearby moves 3.1 Å, into the empty site, and then has 1 O at 1.51 Å, while one other O atom moves 1.8 Å away from the site. At a charge of 0, with one unpaired electron and 93% of the atoms' spin on two O, one O atom nearby moves 1.8 Å away from the site, and then has 1 Zr at 2.14 Å, 3 La at 2.30 to 2.64 Å and 1 O at 2.60 Å, while one other O atom moves 1.1 Å, and two O have formed a bond of 1.35 Å. At a charge of +1, one O atom nearby moves 3.2 Å, into the empty site, and then has 2 O at 1.47 Å, while 2 other O atoms move 1.6 to 1.8 Å. At a charge of +2, with one unpaired electron and 89% of the atoms' spin on two O, one O atom nearby moves 3.2 Å, into the empty site, and then has 2 O at 1.45 to 1.49 Å, while 2 other O atoms move 1.7 to 1.9 Å. At a charge of +3, one O atom nearby moves 1.8 Å, and then has 2 O at 1.48 Å, while one other O atom moves 1.2 Å, and 5 atoms have between them formed 3 O–O bonds of 1.48 Å.", "At a charge of 0, HSE06 leaves a force of 1.5 eV/Å, net of any in the perfect cell, on an atom, so that state might gain up to some tenths of an eV by relaxing.", "At a charge of +1 at least one starting structure didn't settle, or rearranged the whole cell, and is left out. At a charge of −1 or above, the vacancy's holes can bond the anions around it in many ways. So further starting structures brought those anions together, or moved one towards the empty site. The most promising new structures, if any, were also relaxed in r²SCAN, and count where it finds them clearly lower. A still lower one isn't ruled out. Much of the conduction-band bottom lies on La, whose 4f levels r²SCAN misplaces, so the defect's levels are less sure than usual.", "The study in r²SCAN has these doubts, which the hybrid hasn't tested. With the Fermi level at the valence-band top, Zr on La's site and a distant vacancy of Zr together may cost less, so there this vacancy may turn into such a pair.", "The charges +2 and +1 are stable by 0.11 eV at most, which is within this method's error, so they may not all be stable. In the study in r²SCAN, the last hole at a charge of +3 is bound hardly more deeply, if at all, than one that traps itself in the perfect crystal, which gains 1.03 eV with its self-interaction avoided. So it may belong or pass to the host, and that charge may not be stable. HSE06 often makes so wide a gap too narrow, by a few tenths of an eV or, in the widest, by over 2 eV, so levels may lie further from one edge or both than is given, and one just inside the true gap may be missed.", "The remaining notes are on the crystal's structure and ground state.", "Another structure of this formula, one built by analogy with a form of Y₄Zr₃O₁₂, in space group P-1, lies 24 meV per atom below the crystal."], "on_the_method": {"known_error": "This sort of defect wasn't checked systematically, but donors' levels deeper than 0.1 eV were 0.3 eV from measured ones on average, and anion vacancies' 0.5 eV."}}, "run_times": {"this_property": ["Our DFT code, r²SCAN single point (19 atoms, 36 k-points): 22 s on 4 vCPUs (AMD EPYC).", "Our DFT code, HSE06 single point with band energies (19 atoms, 3×3×3 k-mesh, bands at 6 k-points): 2.9 min on 16 vCPUs (AMD EPYC).", "Our DFT code, r²SCAN single point with band energies (19 atoms, 75 k-points, bands at 4 k-points): 12 s on 16 vCPUs (AMD EPYC).", "Our DFT code, r²SCAN DFPT Γ-point phonons, permittivity and Born charges with their ground state (19 atoms, 36 k-points, further k-points of its own for the field's response): 81 s on 16 vCPUs (AMD EPYC).", "pydefect, finite-size charge corrections, 89 runs: 1 to 4 s each on 4 vCPUs, summing to 3.4 min.", "Its runs, timed or not, include those on the perfect crystal, and the semilocal search for the defect's structures."]}}